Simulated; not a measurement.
{"film": "amorphous Ga–Zn oxide (Ga:Zn = 1:5)", "defect": "an added O₂ molecule", "series": "O₂ molecules in amorphous Ga–Zn oxide (Ga:Zn = 1:5), from site to site", "method": "Plane-wave PAW DFT in our DFT code, at the one k-point (¼, ¼, ¼) and at the film's own fixed lattice. r²SCAN found the structures, with the middle of a smooth cutoff at 330 eV in the searches and then at 540 eV. HSE06, DD-PBE0 and HISS are single points at those structures, at 510 eV. DD-PBE0 has 1/ε∞ = 0.288 of exact exchange, by the film's calculated ε∞, and HISS is a double range-separated hybrid. An even number of electrons was relaxed without spin, and then tested for a lower magnetic state in r²SCAN, but not in the hybrids. \"HSE06, relaxed\" is no single point, but has each structure converged again in HSE06. At each charge DFT relaxed starting structures about the site. Where a first round of those gave a form of the wanted sort, with an even number of electrons, a learned potential proposed more. The lowest form of that sort was taken, which needn't be the lowest in the cell. Where hops were searched, it then settled, step by step, into any lower minimum that it reaches with its charge kept, either over less than 0.2 eV or, if that minimum is no hop away, by a way no higher than its lowest hop. The film wasn't annealed about it. The two added O stay bonded: as a molecule at 0, a superoxide at −1 and a peroxide at −2. Unlike other even forms, the molecule was relaxed with spin, as a triplet, and has to keep at least 1.4 of its spin of 2 on its own atoms. Two separate added O may lie lower, and so may the charge −4, as two oxide ions. The first starts lay within about 3.5 Å of the chosen O, and were followed wherever they relaxed to. No dispersion correction was added, which would lower a molecule's energy in the film. Its turning and rattling are treated as harmonic vibrations, which is crude in a wide void. A formation energy has the Fermi level at the same method's conduction edge, counts O from ½O₂ at rest, and has Kumagai and Oba's correction for a charge's images. A level (q/q′) is the Fermi level at which those charges' lowest forms tie. Unless they say otherwise, levels are counted from the same method's conduction edge in the perfect cell, with its atoms at rest, so a positive one is in the band. The valence edge is that cell's highest filled level, and a level under it means that the holes would rather be in the band. Two charges' forms may lie at different places, and what is calculated from both then includes the energy of that move. The edges are from a 2×2×2 mesh through Γ. Electrons that spread over more than a quarter of the atoms are the band's, and give no value. Atoms' charges and spins, lengths and harmonic wavenumbers are r²SCAN's, the last with all but the defect's own atoms held. A free energy adds the ideal gases, those atoms' modes and an O₂'s spin states, less the chosen O's three modes for each O of the film that those atoms include or replace, and no other change in the film's vibrations or edges. To see whether the glass itself had relaxed, each of r²SCAN's forms was undone and relaxed, which can miss a gain. A form one hop away wasn't, and may include one. It's the end of a hop that was recorded, and others may end lower. In, Ga and Zn count as bonded to O, F or N within 2.65, 2.35 and 2.5 Å, and to Cl within 0.35 more. Two anions are bonded within 2.1 Å, or 2.3 with Cl. A metal's count of O leaves out an added O₂. Its bond to O is broken or made if it passes that length by 0.15 Å on both sides. Coordinates are in Å from the middle of the defect's anions, or from the O that has most of a lone hole, as are a form's distances to the chosen site and to other forms. The film's change leaves out any atom that is added or taken out, with its bonds.", "film's_making": "The film is modelled by 7 cubic, periodic and stoichiometric cells of 150 atoms, with no surface and no hydrogen of their own. A learned potential cooled each from a melt, at 30 K/ps from 1,900 to 700 K, at no pressure. Most compositions were cooled more slowly, but those like this one then tend to crystallise. 1 more of this film's cells was dropped for beginning to crystallise. r²SCAN relaxed the cells to zero pressure, though a cube keeps a shear stress of about 1 GPa, and aged them: it put a vacancy (neutral, and +2) or a proton at each O, or a hydride beside each metal atom, relaxed, undid that and relaxed again, and kept any form that was over 0.04 eV lower with no O–O or metal–metal bond. A wider search can still find lower ones. A sputtered or ALD film isn't made so, and its structure may differ.", "known_errors": "At 30 sites of ten such defects in three compositions, r²SCAN's search was repeated with up to twice the starts and other random shakes. Of their 55 forms, 51 kept their energy within 0.05 eV. The other four differed by 0.3 to 0.5 eV (20 to 35% of r²SCAN's mean gap), two each way, so a search can miss a lower form. In cells four times as large, relaxed again in r²SCAN at the lower cutoff and with no new search, 55 formation energies moved by 0.13 eV, and 39 levels by 0.12 (root mean squares; both about 9% of that gap). Those of charged added O, of two holes and of two trapped electrons moved by up to 0.5. At the same structures, 16 r²SCAN levels differed in VASP by 0.04 eV, and 47 formation energies by 0.08 (root mean squares; 3 and 6% of that gap). From each method's conduction edge, 27 two-electron levels of added O, and of N, F or Cl in an O's place, lay on average 0.60 eV higher in r²SCAN than in the RPA with G₀W₀'s edge, and 0.42 higher in HSE06 (20 and 14% of G₀W₀'s gap). DD-PBE0's and HISS's differed from the RPA's by 2 and 4% of it (root mean squares).", "lab_check": "No energy or level of this defect in an amorphous film was compared with a measurement, so those and their trends with composition are unchecked. We found no sound measured energy of a peroxide of In, Ga or Zn. In crystals, the enthalpies of making Li₂O₂, SrO₂ and BaO₂ from their metals' oxides and O₂ were compared with measured ones, at 298 K and with r²SCAN's harmonic modes. HSE06's were too high by 0.29 eV for each added O (a root mean square; 49% of their size), which misses our bar of 0.2 eV, DD-PBE0's by 49%, HISS's by 41% and r²SCAN's by 27%. HSE06's changes between metals were off by 17% of the measured changes, within our bar of 50%. HSE06's gap of amorphous InGaZnO₄ is 21% under measured ones, and DD-PBE0's and HISS's are 8 to 9% over.", "cell": {"atoms": "Ga12 Zn60 O78", "side_Å": 12.24, "film's_density_g/cm³": 5.27}, "site": "cell 6, site 84, an O that was chosen beside its cell's widest void", "cell's_gap_eV": {"r²SCAN": 1.38, "HSE06": 2.57, "DD-PBE0": 3.63, "HISS": 3.46, "HSE06, relaxed": 2.59}, "calculated_static_permittivity_in_the_correction": 11.1, "charges": [{"charge": "0", "starting_structures": "46, of which 8 shared their charge with a band, or had another spin on the molecule", "it_is": "a triplet O₂ molecule", "bonds": ["O–O at 1.228 Å"], "its_anions": [{"atom": "O", "its_metals_(and_how_many_O_each_has)": "Zn at 2.44 Å (4 O)", "Bader_charge_e": -0.11, "spin": 0.86}, {"atom": "O", "its_metals_(and_how_many_O_each_has)": "Zn at 2.40 Å (4 O)", "Bader_charge_e": -0.13, "spin": 0.83}], "from_the_chosen_site_Å": 2.31, "film's_change": {"furthest_move": "Zn by 1.03 Å", "move_over_0.5_Å": "3 Zn and 2 O", "bonds_broken": "4 Zn–O", "bonds_made": "5 Zn–O"}, "its_own_atoms'_wavenumbers_cm⁻¹": [1414, 240, 192, 163, 146, 115], "formation_energy_eV": {"r²SCAN": 0.67, "HSE06": 1.3, "DD-PBE0": 1.28, "HISS": 1.29, "HSE06, relaxed": 1.25}, "to_add_for_a_free_energy_eV": {"against": "0.2 bar of O₂", "100 °C": 0.64}}, {"charge": "−1", "starting_structures": "14", "it_is": "a superoxide ion", "bonds": ["O–O at 1.331 Å"], "its_anions": [{"atom": "O", "its_metals_(and_how_many_O_each_has)": "Zn at 2.00 Å (3 O), Ga at 2.18 Å (4 O)", "Bader_charge_e": -0.48, "spin": 0.37}, {"atom": "O", "its_metals_(and_how_many_O_each_has)": "Zn at 2.17 Å (4 O), Zn at 2.49 Å (5 O)", "Bader_charge_e": -0.38, "spin": 0.46}], "from_the_chosen_site_Å": 2.04, "film's_change": {"furthest_move": "O by 1.09 Å", "move_over_0.5_Å": "4 O and 1 Zn", "bonds_broken": "3 Zn–O", "bonds_made": "5 Zn–O"}, "its_own_atoms'_wavenumbers_cm⁻¹": [1120, 488, 279, 260, 200, 154], "highest_filled_Kohn–Sham_level,_where_it's_over_the_valence_edge_and_lies_at_the_defect,_from_the_conduction_edge_eV": {"r²SCAN": -0.92}, "formation_energy_eV": {"r²SCAN": -0.01, "HSE06": 0.25, "DD-PBE0": -0.23, "HISS": -0.26}, "of_which_the_images'_correction_in_r²SCAN_eV": 0.14, "to_add_for_a_free_energy_eV": {"against": "0.2 bar of O₂", "100 °C": 0.71}}, {"charge": "−2", "starting_structures": "40", "it_is": "a peroxide ion", "bonds": ["O–O at 1.505 Å"], "its_anions": [{"atom": "O", "its_metals_(and_how_many_O_each_has)": "Ga at 2.01 Å (3 O), Zn at 2.03 Å (3 O), Zn at 2.18 Å (4 O)", "Bader_charge_e": -0.76}, {"atom": "O", "its_metals_(and_how_many_O_each_has)": "Zn at 2.06 Å (3 O), Zn at 2.10 Å (4 O), Zn at 2.45 Å (3 O)", "Bader_charge_e": -0.68}], "from_the_chosen_site_Å": 1.42, "film's_change": {"furthest_move": "O by 2.08 Å", "move_over_0.5_Å": "3 O and 1 Zn", "bonds_broken": "4 Zn–O", "bonds_made": "1 Ga–O and 5 Zn–O"}, "its_own_atoms'_wavenumbers_cm⁻¹": [834, 465, 374, 353, 344, 226], "formation_energy_eV": {"r²SCAN": -0.64, "HSE06": -0.69, "DD-PBE0": -1.61, "HISS": -1.56, "HSE06, relaxed": -0.74}, "of_which_the_images'_correction_in_r²SCAN_eV": 0.41, "to_add_for_a_free_energy_eV": {"against": "0.2 bar of O₂", "100 °C": 0.76}}], "between_the_charges'_forms_in_r²SCAN_Å": {"0 and −1": 0.6, "0 and −2": 0.9, "−1 and −2": 0.9}, "levels_from_the_conduction_edge_eV": {"(0/−2)": {"r²SCAN": -0.66, "HSE06": -1.0, "DD-PBE0": -1.45, "HISS": -1.43, "HSE06, relaxed": -1.0}, "(0/−1)": {"r²SCAN": -0.68, "HSE06": -1.05, "DD-PBE0": -1.52, "HISS": -1.55}, "(−1/−2)": {"r²SCAN": -0.63, "HSE06": -0.94, "DD-PBE0": -1.38, "HISS": -1.31}}, "correlation_energy_U,_the_second_electron's_level_less_the_first's_eV": {"r²SCAN": 0.05, "HSE06": 0.12, "DD-PBE0": 0.14, "HISS": 0.24}, "stablest_of_these_charges_at_the_conduction_edge,_before_any_hop": {"r²SCAN": "−2", "HSE06": "−2", "DD-PBE0": "−2", "HISS": "−2", "HSE06, relaxed": "−2"}, "those_methods_agree_on_it": true, "notes": ["At charge −1, relaxing in HSE06 led to another structure, with a move of 0.6 Å, so that has no value."], "note_on_the_runs": "A run of rough relaxations has up to four, with the time of all and the steps of the longest.", "run_times": ["rough r²SCAN relaxations of a search, in our DFT code, 13 runs (152 atoms): 162 to 1,539 s each on 8 vCPUs (AMD EPYC, Intel Xeon).", "rough r²SCAN relaxations of a search, in our DFT code, 31 runs (150 to 152 atoms): 62 to 1,195 s each on 4 vCPUs (AMD EPYC, Intel Xeon).", "relaxations with a learned potential, and not DFT, 2 runs (152 atoms): 4 s each on one shared H100.", "r²SCAN relaxation and single point, in our DFT code (152 atoms): 405 s on 16 vCPUs (AMD EPYC).", "single points in HSE06, DD-PBE0, HISS, with the search for lower states, in our DFT code, 4 runs (150 to 152 atoms): 37 to 270 s each on one H100.", "HSE06 relaxation and single point, in our DFT code, 4 runs (150 to 152 atoms): 18 to 81 s each on one H100.", "r²SCAN force constants by finite differences, in our DFT code, 4 runs (150 to 152 atoms): 317 to 898 s each on 8 vCPUs (AMD EPYC, Intel Xeon).", "r²SCAN relaxation and single point, in our DFT code, 5 runs (150 to 152 atoms): 159 to 641 s each on 8 vCPUs (AMD EPYC, Intel Xeon).", "the molecule O₂ in each method, in our DFT code (2 atoms): 270 s on 8 vCPUs (AMD EPYC).", "single points in r²SCAN, HSE06, DD-PBE0, HISS, with the search for lower states, in our DFT code (150 atoms): 99 s on one H100.", "single points in HSE06, with the search for lower states, in our DFT code (150 atoms): 33 s on one H100."]}